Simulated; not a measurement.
{"formula": "C17H8F3N5", "space_group": "P-1", "property": "band gap", "method": {"name": "HSE06, without phonons or spin–orbit coupling, but for the values that name the coupling", "program": "dft", "known_error": ""}, "notes": ["Coordinates of k are in the reciprocal axes of the conventional cell."], "structure": {"cell": {"a": 6.65, "b": 8.435, "c": 13.076, "alpha": 95.49, "beta": 101.31, "gamma": 98.55}, "sites": [["C", "2i", -0.006, 0.0268, 0.2075], ["C", "2i", 0.0774, 0.1277, 0.7501], ["C", "2i", 0.1393, 0.2448, 0.609], ["C", "2i", 0.1421, 0.2396, 0.5004], ["C", "2i", 0.15, 0.5776, 0.919], ["C", "2i", 0.2033, 0.3772, 0.4609], ["C", "2i", 0.2105, 0.3978, 0.6758], ["C", "2i", 0.2209, 0.7082, 0.9975], ["C", "2i", 0.2624, 0.5311, 0.5258], ["C", "2i", 0.2651, 0.538, 0.6341], ["C", "2i", 0.2858, 0.531, 0.8584], ["C", "2i", 0.3085, 0.6667, 0.3718], ["C", "2i", 0.3145, 0.6726, 0.4803], ["C", "2i", 0.372, 0.8239, 0.5436], ["C", "2i", 0.4242, 0.7903, 0.0137], ["C", "2i", 0.4426, 0.2573, 0.0488], ["C", "2i", 0.4892, 0.6118, 0.8729], ["H", "2i", -0.0081, 0.5121, 0.9035], ["H", "2i", 0.0923, 0.1234, 0.4519], ["H", "2i", 0.1173, 0.7456, 0.0459], ["H", "2i", 0.2065, 0.3727, 0.378], ["H", "2i", 0.2837, 0.1942, 0.0351], ["H", "2i", 0.311, 0.653, 0.6838], ["H", "2i", 0.4081, 0.4307, 0.1745], ["H", "2i", 0.4791, 0.8915, 0.0756], ["N", "2i", 0.0703, 0.1124, 0.6468], ["N", "2i", 0.1461, 0.2574, 0.8188], ["N", "2i", 0.2135, 0.3913, 0.7809], ["N", "2i", 0.2984, 0.6568, 0.2816], ["N", "2i", 0.4182, 0.9445, 0.5997], ["F", "2i", 0.0156, 0.9963, 0.8961], ["F", "2i", 0.1262, 0.863, 0.7741], ["F", "2i", 0.1903, 0.0925, 0.255]], "relaxed_in": "r²SCAN+rVV10", "starting_structure": "a measured one from the Crystallography Open Database"}, "values": {"band_gap_eV": 1.53, "gap_type": "direct", "valence_top_at": "zone-boundary point k = (0.5, −0.5, 0)", "conduction_bottom_at": "zone-boundary point k = (0.5, −0.5, 0)", "least_direct_gap_eV": 1.53, "band_gap_with_spin_orbit_eV": 1.53}, "ground_state": {"method": "r²SCAN+rVV10", "program": "dft", "energy_above_hull_meV_per_atom": 384, "band_gap_eV": 1.07, "magnetic_order": "none"}, "notes_on_the_results": {"notes": ["Spin–orbit coupling doesn't change the gap in r²SCAN on this structure, and so is taken not to change HSE06's."]}, "run_times": {"this_property": ["HSE06 single point with band energies (66 atoms, 18 k-points, bands at 6 k-points): 42 s on 32 vCPUs (AMD EPYC).", "r²SCAN single point, 2 runs (66 atoms): 11 s (18 k-points) and 25 s (72 k-points) on 16 vCPUs (AMD EPYC).", "r²SCAN single point with band energies, 3 runs (66 atoms, 18 k-points): from 26 s (bands at 52 k-points) to 29 s (bands at 75 k-points) on 16 vCPUs (AMD EPYC), summing to 82 s.", "r²SCAN+SOC single point with band energies (66 atoms, 18 k-points, with a search for the band edges over many further k-points): 37 s on 16 vCPUs (AMD EPYC).", "Together these used 64 vCPU-minutes.", "Of these, the runs added for a study of the band edges with spin–orbit coupling (methods run: r²SCAN, r²SCAN+SOC) used 41 vCPU-minutes.", "A calculation may also rest on runs that weren't added for it."]}}